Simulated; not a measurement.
{"material": "A free film of tetragonal (P4₂/nmc) Hf0.5Zr0.5O2 with (001) faces, 6 layers of cations thick, at its crystal's own lattice, with 2 × (HCl taken up) on each face of the cell", "series": ["A free film of tetragonal (P4₂/nmc) Hf0.5Zr0.5O2 with (001) faces, 6 layers of cations thick, at its crystal's own lattice, with both faces ended alike. What changes is the ending.", "A free film of a compound in the phase tetragonal (P4₂/nmc) with (001) faces, 6 layers of cations thick, at its crystal's own lattice, with 2 × (HCl taken up) on each face of the cell. What changes is the compound.", "A free film of Hf0.5Zr0.5O2 with faces that come from the fluorite cube's {100}, 6 layers of cations thick, at its crystal's own lattice, with 2 × (HCl taken up) on each face of the cell. What changes is the phase and its face.", "A free film of tetragonal (P4₂/nmc) Hf0.5Zr0.5O2 with (001) faces, 6 layers of cations thick, at its crystal's own lattice, with n × (HCl taken up) on each face of the cell. What changes is the number n."], "method": "Plane-wave PAW DFT in VASP 6.6.1, with static nuclei and a 600 eV cutoff, on a neutral periodic film of Zr6Hf6O24Cl4H4 with 14 Å of vacuum and a dipole correction. It was cut from the crystal's r²SCAN+rVV10 structure (indexed on a cell of 3.580, 3.580 and 5.181 Å at 90.0°, 90.0° and 90.0°), with a face of 5.063 × 5.063 Å at 90.0°. Hf and Zr fill alternate planes, which cross the film. Energies are on a 2×2 k-mesh that is shifted off Γ. Levels are on a 2×2 one with Γ, which can miss a band's edge, and so are HSE06's energies, as differences from r²SCAN+rVV10's. One-shot HSE06 is HSE06's energy and levels on r²SCAN+rVV10's orbitals, without self-consistency. There is no vibrational energy, substrate or electrode. The learned potential PET-MAD, with an electrostatic term of ours, relaxed 483 arrangements of a face on 1 cut of the crystal, with the inside held, and then 24 whole films. It also relaxed 3 starts made from the forms that like films take at another thickness or strain, in a smaller cell or in a like compound, or from its own with Hf and Zr exchanged. With steps from PET-MAD, r²SCAN+rVV10 relaxed 2 structures, and this is the lowest that keeps the phase. The others ended -0.25 eV from it. No larger cell was searched, and no other phase unless this film or a like one fell into it. Every atom was free, with no symmetry. The other functionals' values are single points on that structure and on its crystal's. By our own marks, a film keeps its phase if at most a twentieth of its middle layers' bonds break, as few are new, and as vectors they lie within 0.3 Å of the crystal's on average, and keep 40% of the differences between their lengths. A bond that moves by over 1.2 Å counts as broken.", "known_errors": ["We have no measured energy for this sort of ending.", "The crystals' ionisation energies in HSE06, one-shot or self-consistent, against 9 from photoemission on oxides and GaN: 7% off on average (our mark is 10%), and 3 are too large in size; the changes between them are 71% off (mark 50%), and 24 of 27 go the right way. This missed our marks.", "A search with twice the effort, from another seed, found a lower form, by over 0.02 J/m², in 3 of 34 films with an ending or moved ions that keep their phase. The largest gain was 0.09 J/m², or 8% of their mean surface energy.", "The records give the forms so found, but a film with no such start may have missed as much.", "With hydrogen on the faces, the levels depend on which of several nearly tied arrangements is lowest. In 33 of our first 94 watered films with several forms, those within 0.1 eV of each other differed by over 0.5 eV in the vacuum's step, and by up to 1.9 eV, or 30% of an ionisation energy.", "In PBEsol, Quantum ESPRESSO's energies for each area differ from VASP's by 1.1% on average, in 82 of our bare films.", "On average over the 306 of our bare Hf0.5Zr0.5O2 films that had both, one-shot HSE06 differs from self-consistent HSE06 by 0.2% in the energy for each area, +0.05 eV (+0.6%) in the ionisation energy and +0.13 eV (+2.4%) in the gap."], "doubts": ["Some of these results are doubtful; see the notes after them."], "thickness_at_the_crystal's_density_nm": 1.55, "r²SCAN+rVV10_phase": "Of the 48 bonds that its middle has as cut, it has broken 0, and it has made 0 new. As vectors they lie 0.02 Å from the crystal's, and have 101% of the differences between their lengths. The coordination there is 6.7. So it keeps its phase. It is only metastable, as another film that was found lies 0.25 eV a cell (21 meV per cation) lower in r²SCAN+rVV10, at the same lattice. Of the 48 bonds that that one's middle has as cut, it has broken 6, and it has made 0 new. As vectors they lie 0.51 Å from the crystal's, and have 148% of the differences between their lengths. The coordination there is 6.6. So it has left its phase, as it was cut. Of the compound's crystals that we calculated, each turned and strained to fit, the nearest to its middle is monoclinic (P2₁/c), with the atoms a root-mean-square 0.22 Å off, and the next is non-polar orthorhombic (Pbcn), at 0.32 Å. That is no close fit.", "energies": {"about": "The film's energy over that of its crystal and the gases, for the area of its two faces, so it's their mean. The cell takes up 4 HCl, as free molecules at 0 K.", "surface_energy_J_per_m2": {"r²SCAN+rVV10": -0.179, "r²SCAN": -0.154, "PBEsol": -0.194, "LDA": -0.487, "one-shot HSE06": -0.076, "HSE06": -0.08}, "the_compound's_usual_phase": "monoclinic (P2₁/c)", "the_film's_energy_over_that_phase's_crystal_and_the_gases_meV_per_cation": {"r²SCAN+rVV10": 46.8, "r²SCAN": 72.7, "PBEsol": 55.1, "LDA": -45.3, "one-shot HSE06": 105.3, "HSE06": 102.9}, "its_own_crystal's_part_of_that_meV_per_cation": {"r²SCAN+rVV10": 94.5, "r²SCAN": 113.7, "PBEsol": 106.7, "LDA": 84.5, "one-shot HSE06": 125.5, "HSE06": 124.3}, "coverage": "7.80 × (HCl taken up) per nm²", "energy_of_the_change_from_the_bare_film_eV": {"for": "each (HCl taken up)", "r²SCAN+rVV10": -1.505, "r²SCAN": -1.264, "PBEsol": -1.271, "LDA": -1.752, "one-shot HSE06": -1.099, "HSE06": -1.103, "methods_agree_on_the_sign": "yes"}}, "r²SCAN+rVV10_stress": {"about": "The film's stress beyond its crystal's, as the mean of its two faces. It's positive where a face would shrink, and x is along the cell's first axis.", "surface_stress_N_per_m": {"xx": -4.26, "yy": -4.2, "xy": -0.3}}, "levels_eV": {"the_top's_vacuum_over_the_bottom's": {"r²SCAN+rVV10": 0.0, "r²SCAN": 0.0, "PBEsol": 0.0, "LDA": 0.0, "HSE06": 0.0}, "about_the_edges": "Against the vacuum beside each face. The film's own edges are its last filled and first empty levels, wherever in the film they lie. The crystal's edges are those of the bulk, placed by the mean potential at the middle layers' cations, so they leave out surface states and confinement.", "the_film's_own_edges": {"r²SCAN+rVV10": {"top": {"ionisation_energy": 8.11, "electron_affinity": 4.3}, "bottom": {"ionisation_energy": 8.11, "electron_affinity": 4.3}, "gap": 3.81}, "one-shot HSE06": {"top": {"ionisation_energy": 8.76, "electron_affinity": 3.78}, "bottom": {"ionisation_energy": 8.76, "electron_affinity": 3.78}, "gap": 4.98}, "HSE06": {"top": {"ionisation_energy": 8.72, "electron_affinity": 3.92}, "bottom": {"ionisation_energy": 8.72, "electron_affinity": 3.92}, "gap": 4.8}}, "the_crystal's_edges": {"r²SCAN+rVV10": {"top": {"ionisation_energy": 9.22, "electron_affinity": 4.41}, "bottom": {"ionisation_energy": 9.22, "electron_affinity": 4.41}, "gap": 4.81}, "one-shot HSE06": {"top": {"ionisation_energy": 9.93, "electron_affinity": 3.9}, "bottom": {"ionisation_energy": 9.93, "electron_affinity": 3.9}, "gap": 6.03}, "HSE06": {"top": {"ionisation_energy": 9.97, "electron_affinity": 4.03}, "bottom": {"ionisation_energy": 9.97, "electron_affinity": 4.03}, "gap": 5.94}}, "change_in_the_crystal's_ionisation_energy_from_the_bare_film_as_the_faces'_mean": {"r²SCAN+rVV10": 1.0, "one-shot HSE06": 1.0, "HSE06": 1.03, "methods_agree_on_the_sign": "yes"}}, "r²SCAN+rVV10_structure": {"about": "Coordinations are Hoppe's effective ones, with their weighted bond lengths. An anion's charge is Bader's, with its hydrogens'. A face's anions are those down to 1.2 Å under its outer layer of cations.", "space_group_within_0.05_A": "Pc", "its_cut_leaves_two_like_faces": true, "the_crystal": {"coordination": 6.7, "bond_A": 2.15, "bader_charge_e": 2.68, "anions": ["8 O on 4 cations at 2.22 Å, -1.34 e"]}, "layers_of_cations_from_the_top": {"coordination": [6.2, 6.7, 6.7, 6.7, 6.7, 6.2], "bond_A": [2.172, 2.148, 2.149, 2.149, 2.147, 2.172], "bader_charge_e": [2.63, 2.68, 2.68, 2.68, 2.68, 2.63]}, "spacings_between_them_A": [2.563, 2.592, 2.592, 2.592, 2.563], "their_changes_from_the_crystal's_percent": [-1.1, 0.1, 0.1, 0.1, -1.1], "each_face's_anions_and_any_foreign_ones_inside": {"top": ["2 Cl on 1 cation at 2.49 Å, -0.66 e", "2 O on 4 cations at 2.21 Å, -1.33 e", "2 OH on 2 cations at 2.08 Å, -0.65 e"], "bottom": ["2 Cl on 1 cation at 2.49 Å, -0.66 e", "2 O on 4 cations at 2.21 Å, -1.33 e", "2 OH on 2 cations at 2.08 Å, -0.65 e"]}, "cell_A": [[5.063, 0.0, 0.0], [0.0, 5.063, 0.0], [0.0, 0.0, 31.6]], "fractional_positions": {"Cl": "0.3622 0.3662 0.7777; 0.8546 0.8521 0.7728; 0.8554 0.3530 0.2272; 0.3628 0.8671 0.2223", "H": "0.8917 0.3746 0.7593; 0.3793 0.8985 0.7589; 0.3801 0.3994 0.2412; 0.8923 0.8754 0.2407", "O": "0.8567 0.3469 0.7294; 0.3503 0.8621 0.7290; 0.2651 0.2692 0.6724; 0.7566 0.7540 0.6718; 0.2447 0.7638 0.6556; 0.7648 0.2465 0.6556; 0.2486 0.2517 0.5903; 0.7535 0.7510 0.5902; 0.2504 0.7516 0.5738; 0.7515 0.2507 0.5738; 0.2515 0.2512 0.5082; 0.7546 0.7549 0.5082; 0.7544 0.2550 0.4918; 0.2518 0.7512 0.4918; 0.7515 0.7506 0.4262; 0.2506 0.2519 0.4262; 0.7538 0.2510 0.4098; 0.2488 0.7519 0.4097; 0.7652 0.7470 0.3444; 0.2452 0.2645 0.3444; 0.7572 0.2546 0.3282; 0.2656 0.7700 0.3277; 0.3510 0.3630 0.2710; 0.8573 0.8476 0.2706", "Zr": "0.5079 0.5094 0.7062; 0.5056 0.0058 0.6229; 0.5032 0.5034 0.5409; 0.5032 0.0034 0.4591; 0.5062 0.5063 0.3771; 0.5084 0.0101 0.2939", "Hf": "0.0054 0.0060 0.7021; 0.0056 0.5059 0.6232; 0.0031 0.0033 0.5412; 0.0032 0.5033 0.4588; 0.0062 0.0065 0.3768; 0.0060 0.5067 0.2979"}}, "notes_on_the_results": {"doubts": ["The bare film that its change counts from is only metastable, 0.13 J/m² over one that has left the phase, in r²SCAN+rVV10.", "No barrier towards the lower film was calculated, so this one may only rest on a shoulder on the way there."]}, "run_times": ["a crystal's r²SCAN+rVV10 relaxation in VASP, with steps from PET-MAD, 6 runs (12 to 24 atoms): 246 to 776 s each on 16 vCPUs (AMD EPYC, Intel Xeon).", "a search of the faces with the learned potential PET-MAD, 5 runs (36 to 44 atoms): 181 to 476 s each on 16 vCPUs (AMD EPYC, Intel Xeon).", "a film's r²SCAN+rVV10 relaxation in VASP, with steps from PET-MAD, 4 runs (36 to 44 atoms): 486 to 770 s each on 16 vCPUs (AMD EPYC, Intel Xeon).", "relaxations with the learned potential PET-MAD, 5 runs (36 to 44 atoms): 46 to 87 s each on 8 vCPUs (AMD EPYC, Intel Xeon).", "a film's single points in VASP, in r²SCAN+rVV10, r²SCAN, PBEsol and the LDA, with Bader's charges by critic2, 2 runs (36 to 44 atoms): 443 to 680 s each on 16 vCPUs (Intel Xeon).", "a film's one-shot HSE06 single point in VASP, after one in r²SCAN+rVV10, 2 runs (36 to 44 atoms): 294 to 514 s each on 16 vCPUs (Intel Xeon).", "a film's HSE06 single point in VASP, after one in r²SCAN+rVV10, 2 runs (36 to 44 atoms): 1,664 to 2,746 s each on 32 vCPUs (AMD EPYC).", "a crystal's single points in VASP, in r²SCAN+rVV10, r²SCAN, PBEsol and the LDA, with Bader's charges by critic2 (12 atoms): 248 s on 8 vCPUs (AMD EPYC).", "a crystal's one-shot HSE06 single point in VASP, after one in r²SCAN+rVV10, 3 runs (12 atoms): 81 to 210 s each on 8 vCPUs (AMD EPYC, Intel Xeon).", "a crystal's HSE06 single point in VASP, after one in r²SCAN+rVV10 (12 atoms): 675 s on 16 vCPUs (Intel Xeon).", "a crystal's single points in VASP, in r²SCAN+rVV10, r²SCAN, PBEsol and the LDA, with Bader's charges by critic2, 2 runs (12 atoms): 173 to 322 s each on 16 vCPUs (AMD EPYC).", "a crystal's HSE06 single point in VASP, after one in r²SCAN+rVV10, 2 runs (12 atoms): 929 to 1,225 s each on 32 vCPUs (AMD EPYC).", "a molecule's r²SCAN+rVV10 relaxation in VASP, and its single points in the other functionals (2 atoms): 239 s on 16 vCPUs (AMD EPYC)."]}